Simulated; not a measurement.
{"material": "amorphous Ti₀.₉Sc₀.₁O₁.₉₅ on monolayer MoTe₂", "family": "amorphous insulators on monolayer channels", "design": {"channel": "MoTe2", "host": "Ti", "guest": "Sc", "share": 0.1, "nitrogen": 0}, "what": "one periodic stack of amorphous Ti₀.₉Sc₀.₁O₁.₉₅ and monolayer MoTe₂, with two interfaces", "formula": "Mo12Sc4Ti40H8O90Te24", "method": "A stack is periodic, with one perfect trigonal prismatic sheet of 12 formula units between the two faces of a film of the insulator. The film was melted and quenched alone by the learned potential PET-MAD, with every mass set to 25 u, and four hydrogens on each face, which extra anions balance (two H₂O in an oxide). Restraints kept it within 21 Å, the anions apart, and each hydrogen on an anion near its face. That potential, with D3's dispersion, laid the sheet on the film and set the stack's height. Then r²SCAN+rVV10 relaxed its atoms for up to about eight steps at Γ, and r²SCAN at one other k-point lined up the sheet and the film's middle by the potentials at their atoms. The insulator's edges are medians over 6 cells of the glass alone, which PET-MAD quenched and r²SCAN relaxed. They are from PBE0 with 1/ε∞ of exact exchange, in one snapshot of PET-MAD's zero-point and 300 K vibrations. The sheet is cut from the 2H crystal, as r²SCAN+rVV10 relaxes that. Its edges are the free sheet's in HSE06, each moved as spin–orbit coupling moves r²SCAN's. The code is our DFT code, but for the crystal, the spin–orbit shifts and the glass's ε∞, which are VASP's.", "check_against_measurements": {"summary": "This method failed its check, against 20 barriers for holes by photoemission on MoS₂ and WS₂ of one or more layers. A change of insulator was 1.31 eV off (root mean square), where 0.5 was allowed and predicting no change gives 1.28. The values were 1.0 eV off, and the worst, one each of TiO₂ and ZnO, 2.5 eV. Three changes of channel on silica were 0.95 eV off, against 0.57. Six conduction edges by internal photoemission were from 0.4 eV too low to 1.4 eV too high. These figures are from before hydrogen was tethered to the anions in the melt. The channel's gap, which the barrier for electrons subtracts, is unchecked, as are the density, the permittivity and the bonds.", "properties": {}}, "caveats": ["The barriers rest on the dipoles of the film's faces, which the potential and the assumed amount of hydrogen set, and the standard errors leave that out. The potential feels no long-range field, and nothing keeps a film unpolarised. So a stack's barriers are for the film's middle, between faces whose own can differ by 2 eV. An insulator that is grown on a sheet may meet it quite differently, and its screening of the sheet's gap isn't included.", "A stack has a gap if r²SCAN gives it over 0.3 eV at its one k-point. The others are averaged in, and the mean is unsound if they are the majority.", "By our own rule, a cell is partly crystallised if its cations' strongest Bragg peak is over half a perfect crystal's. Glassy ones have 0.15 to 0.4 of it, and some lie between.", "The hybrid's gaps of these glasses can miss those of real films by about 2 eV either way. Silica's is 9.9 eV against a measured 8.9 (Afanas'ev and Stesmans, 2000).", "The quick quench leaves defects in some films, such as molecules of water, or silicon with under four anions."], "this_stack": {"electron_barrier_ev": -0.084, "hole_barrier_ev": 3.477, "r2scan_gap_at_one_k_point_ev": 0.668}, "mean_of_all_stacks": {"electron_barrier_ev": -0.042, "hole_barrier_ev": 3.437, "percent_with_a_gap": 100.0}, "partly_crystallised": false, "strongest_bragg_peak_of_the_cations": 0.237, "closest_pair_across_without_hydrogen": {"atoms": "Te–O", "angstrom": 3.23}, "hydrogens_on_no_anion": 0, "quench_ps": 15.0, "structure_from_learned_potential": {"lattice_angstrom": [[12.271, 0.0, 0.0], [-6.135, 10.627, 0.0], [0.0, 0.0, 22.734]], "sites_fractional": [["Mo", 0.1936, 0.6622, 0.0915], ["Te", 0.8602, 0.3296, 0.0111], ["Te", 0.8611, 0.33, 0.1673], ["Mo", 0.3613, 0.9957, 0.0916], ["Te", 0.0283, 0.663, 0.0114], ["Te", 0.0276, 0.6644, 0.1698], ["Mo", 0.1956, 0.1639, 0.0903], ["Te", 0.8603, 0.8281, 0.0106], ["Te", 0.8614, 0.831, 0.1688], ["Mo", 0.3602, 0.4957, 0.091], ["Te", 0.0291, 0.1633, 0.0104], ["Te", 0.0268, 0.1627, 0.1684], ["Mo", 0.5274, 0.8292, 0.0906], ["Te", 0.1948, 0.4971, 0.0114], ["Te", 0.1925, 0.4946, 0.17], ["Mo", 0.5279, 0.3296, 0.0917], ["Te", 0.1962, 0.9966, 0.0113], ["Te", 0.1937, 0.9964, 0.1694], ["Mo", 0.6944, 0.6628, 0.0906], ["Te", 0.3629, 0.3307, 0.0117], ["Te", 0.3603, 0.3294, 0.1701], ["Mo", 0.8611, 0.9961, 0.0888], ["Te", 0.527, 0.6618, 0.0116], ["Te", 0.5269, 0.6626, 0.1695], ["Mo", 0.6943, 0.1617, 0.0903], ["Te", 0.3592, 0.8275, 0.0129], ["Te", 0.3614, 0.8289, 0.1706], ["Mo", 0.8617, 0.4977, 0.0905], ["Te", 0.5285, 0.1628, 0.0134], ["Te", 0.5288, 0.1622, 0.1705], ["Mo", 0.0278, 0.83, 0.09], ["Te", 0.6946, 0.4955, 0.0125], ["Te", 0.695, 0.4967, 0.1702], ["Mo", 0.0279, 0.3299, 0.0895], ["Te", 0.6925, 0.9951, 0.0106], ["Te", 0.6965, 0.9959, 0.1684], ["O", 0.2146, 0.0793, 0.5499], ["O", 0.4094, 0.3553, 0.6726], ["O", 0.9308, 0.0858, 0.7046], ["Ti", 0.5378, 0.3081, 0.85], ["Ti", 0.3295, 0.7466, 0.7336], ["O", 0.2876, 0.6938, 0.4635], ["Ti", 0.1001, 0.1399, 0.7214], ["O", 0.8117, 0.5012, 0.4378], ["O", 0.2449, 0.5751, 0.5614], ["Ti", 0.7001, 0.5843, 0.6014], ["O", 0.7449, 0.8171, 0.7311], ["Ti", 0.8229, 0.2116, 0.5639], ["O", 0.433, 0.1068, 0.7964], ["O", 0.8624, 0.0283, 0.4623], ["Ti", 0.1111, 0.2256, 0.5777], ["O", 0.4628, 0.9863, 0.6605], ["O", 0.7269, 0.6148, 0.7996], ["O", 0.5871, 0.7528, 0.812], ["O", 0.4988, 0.7044, 0.5367], ["O", 0.2672, 0.7177, 0.6576], ["O", 0.7786, 0.1899, 0.4782], ["O", 0.6312, 0.8362, 0.4319], ["Ti", 0.6154, 0.7117, 0.4774], ["O", 0.6466, 0.5995, 0.428], ["O", 0.4974, 0.8431, 0.5994], ["O", 0.0169, 0.8457, 0.5396], ["Sc", 0.3714, 0.4992, 0.5312], ["Ti", 0.9921, 0.6805, 0.5745], ["Ti", 0.8145, 0.1398, 0.7277], ["O", 0.4768, 0.8991, 0.7695], ["O", 0.4086, 0.1872, 0.8972], ["Ti", 0.8059, 0.6407, 0.4571], ["O", 0.153, 0.148, 0.6458], ["O", 0.5824, 0.9711, 0.2922], ["O", 0.199, 0.6607, 0.7873], ["O", 0.9274, 0.5067, 0.7943], ["Ti", 0.2829, 0.8774, 0.6353], ["O", 0.992, 0.4297, 0.4675], ["O", 0.1522, 0.5309, 0.3599], ["Ti", 0.7091, 0.0193, 0.4699], ["O", 0.9846, 0.0362, 0.5711], ["O", 0.1973, 0.3006, 0.7467], ["O", 0.9081, 0.2938, 0.7677], ["O", 0.3148, 0.867, 0.5581], ["O", 0.0047, 0.7599, 0.7606], ["O", 0.5257, 0.3731, 0.3667], ["O", 0.1318, 0.2109, 0.4875], ["Ti", 0.2871, 0.2006, 0.4931], ["Ti", 0.5129, 0.2382, 0.4025], ["O", 0.6945, 0.983, 0.6776], ["Sc", 0.3425, 0.1965, 0.6216], ["O", 0.8332, 0.2072, 0.2882], ["Ti", 0.4068, 0.8066, 0.5199], ["Ti", 0.3136, 0.5896, 0.3931], ["O", 0.7378, 0.0326, 0.5606], ["O", 0.6685, 0.1712, 0.7403], ["Sc", 0.8479, 0.6118, 0.7373], ["Ti", 0.4699, 0.4717, 0.4028], ["O", 0.9723, 0.4772, 0.2883], ["Ti", 0.136, 0.5732, 0.5025], ["O", 0.3532, 0.148, 0.4328], ["Ti", 0.4994, 0.0831, 0.7282], ["O", 0.9441, 0.7437, 0.4157], ["O", 0.076, 0.69, 0.499], ["O", 0.9882, 0.261, 0.5425], ["O", 0.5741, 0.4516, 0.8879], ["O", 0.531, 0.3564, 0.7754], ["O", 0.7903, 0.7898, 0.4936], ["Ti", 0.094, 0.958, 0.6057], ["O", 0.5296, 0.9431, 0.4891], ["Ti", 0.0602, 0.3065, 0.4595], ["O", 0.749, 0.0297, 0.7869], ["O", 0.4452, 0.2364, 0.5466], ["Ti", 0.1512, 0.8923, 0.7712], ["O", 0.0212, 0.4952, 0.6894], ["O", 0.6226, 0.2835, 0.4678], ["O", 0.7006, 0.763, 0.6193], ["Ti", 0.7855, 0.3408, 0.7821], ["O", 0.6169, 0.1483, 0.5801], ["O", 0.492, 0.2042, 0.6803], ["Ti", 0.6219, 0.6491, 0.7638], ["O", 0.3898, 0.3729, 0.4658], ["O", 0.3582, 0.4835, 0.3544], ["O", 0.2847, 0.3148, 0.5662], ["O", 0.8346, 0.2433, 0.6436], ["O", 0.4961, 0.7442, 0.7025], ["O", 0.2531, 0.0131, 0.6468], ["O", 0.4602, 0.9693, 0.8929], ["O", 0.2738, 0.8747, 0.7294], ["O", 0.4463, 0.5959, 0.4469], ["Ti", 0.1637, 0.5236, 0.6369], ["O", 0.1035, 0.8006, 0.6257], ["Ti", 0.0698, 0.5059, 0.7662], ["O", 0.8045, 0.3605, 0.5484], ["O", 0.6826, 0.0354, 0.3881], ["Ti", 0.5255, 0.7101, 0.6247], ["Ti", 0.6071, 0.2796, 0.5514], ["O", 0.6542, 0.4066, 0.6124], ["Ti", 0.3636, 0.0328, 0.8657], ["O", 0.8225, 0.6147, 0.5403], ["Ti", 0.8206, 0.9042, 0.6664], ["O", 0.399, 0.5479, 0.63], ["O", 0.4469, 0.5221, 0.7592], ["O", 0.2031, 0.9153, 0.8485], ["Sc", 0.8553, 0.4301, 0.6363], ["O", 0.5777, 0.5546, 0.5525], ["O", 0.0344, 0.5467, 0.5837], ["O", 0.2074, 0.4566, 0.4655], ["O", 0.24, 0.5364, 0.715], ["O", 0.0182, 0.2743, 0.3839], ["Ti", 0.0892, 0.8412, 0.4562], ["O", 0.6585, 0.789, 0.313], ["Ti", 0.8169, 0.364, 0.4575], ["Ti", 0.5803, 0.8606, 0.3507], ["O", 0.6879, 0.3069, 0.8467], ["Ti", 0.5638, 0.378, 0.6983], ["O", 0.0709, 0.982, 0.4505], ["O", 0.1371, 0.418, 0.8221], ["O", 0.1357, 0.3636, 0.6302], ["O", 0.231, 0.8914, 0.4157], ["O", 0.5515, 0.1619, 0.3453], ["O", 0.6556, 0.5674, 0.6887], ["Ti", 0.6045, 0.0027, 0.6162], ["O", 0.9582, 0.8929, 0.6608], ["Ti", 0.6749, 0.1244, 0.3269], ["O", 0.1359, 0.0351, 0.7593], ["Ti", 0.6148, 0.8762, 0.7612], ["O", 0.8767, 0.6086, 0.6433], ["Ti", 0.9394, 0.3374, 0.3351], ["O", 0.4164, 0.7395, 0.3568], ["O", 0.8044, 0.308, 0.3785], ["Ti", 0.9395, 0.9548, 0.4974], ["Ti", 0.3324, 0.4464, 0.7053], ["O", 0.7502, 0.4123, 0.7177], ["H", 0.2879, 0.9823, 0.4135], ["H", 0.6282, 0.745, 0.2762], ["H", 0.8991, 0.4823, 0.2774], ["H", 0.1375, 0.5887, 0.337], ["H", 0.1562, 0.3614, 0.7966], ["H", 0.6367, 0.5267, 0.8669], ["H", 0.2182, 0.4823, 0.8365], ["H", 0.4781, 0.9215, 0.8644]]}, "structure_after_r2scan": {"lattice_angstrom": [[12.271, 0.0, 0.0], [-6.135, 10.627, 0.0], [0.0, 0.0, 22.734]], "sites_fractional": [["Mo", 0.259, 0.6628, 0.0844], ["Te", 0.9278, 0.3307, 0.0051], ["Te", 0.9291, 0.3318, 0.1608], ["Mo", 0.429, 0.9984, 0.0852], ["Te", 0.095, 0.6648, 0.0037], ["Te", 0.0938, 0.6654, 0.163], ["Mo", 0.26, 0.1636, 0.0851], ["Te", 0.9269, 0.8309, 0.0051], ["Te", 0.9288, 0.8319, 0.1625], ["Mo", 0.4274, 0.5, 0.0858], ["Te", 0.095, 0.1639, 0.0047], ["Te", 0.0936, 0.1645, 0.1638], ["Mo", 0.596, 0.832, 0.0854], ["Te", 0.2625, 0.4988, 0.0049], ["Te", 0.2592, 0.4976, 0.1645], ["Mo", 0.5953, 0.3314, 0.0854], ["Te", 0.2645, 0.9998, 0.0057], ["Te", 0.2606, 0.9968, 0.1638], ["Mo", 0.7606, 0.6637, 0.0845], ["Te", 0.427, 0.3328, 0.008], ["Te", 0.4271, 0.3311, 0.1643], ["Mo", 0.9273, 0.9989, 0.084], ["Te", 0.594, 0.6653, 0.006], ["Te", 0.5958, 0.6656, 0.1642], ["Mo", 0.7601, 0.1628, 0.0843], ["Te", 0.4282, 0.8302, 0.0067], ["Te", 0.4262, 0.8293, 0.1638], ["Mo", 0.9282, 0.4998, 0.0833], ["Te", 0.5947, 0.165, 0.0057], ["Te", 0.5958, 0.1647, 0.1644], ["Mo", 0.0957, 0.8314, 0.0833], ["Te", 0.7597, 0.4972, 0.0049], ["Te", 0.7626, 0.4986, 0.1638], ["Mo", 0.0969, 0.3314, 0.0836], ["Te", 0.76, 0.9971, 0.0047], ["Te", 0.7622, 0.9987, 0.1645], ["O", 0.199, 0.0805, 0.5507], ["O", 0.3914, 0.3533, 0.674], ["O", 0.912, 0.0927, 0.7098], ["Ti", 0.5402, 0.3438, 0.8478], ["Ti", 0.2743, 0.7224, 0.7443], ["O", 0.28, 0.7001, 0.4686], ["Ti", 0.0808, 0.1379, 0.7217], ["O", 0.7825, 0.4906, 0.4373], ["O", 0.2355, 0.5914, 0.5635], ["Ti", 0.6973, 0.5945, 0.5992], ["O", 0.7521, 0.8222, 0.735], ["Ti", 0.7982, 0.2028, 0.5675], ["O", 0.3658, 0.0601, 0.7821], ["O", 0.8414, 0.0259, 0.4666], ["Ti", 0.093, 0.2255, 0.5781], ["O", 0.4486, 0.99, 0.6745], ["O", 0.705, 0.5912, 0.7861], ["O", 0.5852, 0.7474, 0.8141], ["O", 0.4875, 0.7104, 0.5386], ["O", 0.2513, 0.7128, 0.6613], ["O", 0.7559, 0.1835, 0.4817], ["O", 0.6155, 0.8359, 0.4342], ["Ti", 0.6003, 0.7095, 0.4792], ["O", 0.6267, 0.5986, 0.4282], ["O", 0.48, 0.827, 0.613], ["O", 0.0024, 0.8476, 0.5406], ["Sc", 0.348, 0.5005, 0.5325], ["Ti", 0.981, 0.6862, 0.5736], ["Ti", 0.7863, 0.1338, 0.7331], ["O", 0.4309, 0.8352, 0.7748], ["O", 0.4181, 0.2051, 0.8826], ["Ti", 0.7894, 0.6368, 0.4538], ["O", 0.1373, 0.1517, 0.6459], ["O", 0.5692, 0.9673, 0.2924], ["O", 0.1528, 0.6324, 0.7989], ["O", 0.9047, 0.5088, 0.7899], ["Ti", 0.2654, 0.876, 0.6454], ["O", 0.9691, 0.4258, 0.4716], ["O", 0.1405, 0.559, 0.3787], ["Ti", 0.6854, 0.0126, 0.4714], ["O", 0.971, 0.0371, 0.572], ["O", 0.1808, 0.2999, 0.7447], ["O", 0.8806, 0.2952, 0.7708], ["O", 0.3109, 0.8729, 0.5695], ["O", 0.9846, 0.7755, 0.7739], ["O", 0.5062, 0.3733, 0.3697], ["O", 0.1121, 0.2101, 0.4884], ["Ti", 0.2716, 0.2047, 0.4929], ["Ti", 0.4946, 0.2382, 0.4038], ["O", 0.6757, 0.9826, 0.6827], ["Sc", 0.3247, 0.2003, 0.62], ["O", 0.8048, 0.1991, 0.2884], ["Ti", 0.388, 0.7991, 0.5295], ["Ti", 0.3035, 0.6061, 0.3965], ["O", 0.7197, 0.0273, 0.5681], ["O", 0.6456, 0.1768, 0.7444], ["Sc", 0.8531, 0.622, 0.7384], ["Ti", 0.4481, 0.4734, 0.4027], ["O", 0.9715, 0.4728, 0.2971], ["Ti", 0.1194, 0.5735, 0.5032], ["O", 0.3334, 0.1485, 0.4331], ["Ti", 0.4824, 0.1213, 0.7234], ["O", 0.9306, 0.7365, 0.4141], ["O", 0.0659, 0.6947, 0.4995], ["O", 0.9645, 0.2543, 0.5442], ["O", 0.551, 0.4803, 0.8841], ["O", 0.5223, 0.319, 0.7669], ["O", 0.7773, 0.7871, 0.4912], ["Ti", 0.0825, 0.9621, 0.6081], ["O", 0.5155, 0.9378, 0.5002], ["Ti", 0.0385, 0.3058, 0.4624], ["O", 0.7166, 0.0228, 0.7907], ["O", 0.4268, 0.2425, 0.5443], ["Ti", 0.1358, 0.9034, 0.78], ["O", 0.0045, 0.494, 0.6897], ["O", 0.6006, 0.2732, 0.4708], ["O", 0.7109, 0.7746, 0.6174], ["Ti", 0.7566, 0.3454, 0.7802], ["O", 0.5937, 0.1382, 0.5821], ["O", 0.4901, 0.2223, 0.6609], ["Ti", 0.6046, 0.6477, 0.7599], ["O", 0.3674, 0.3754, 0.4667], ["O", 0.3375, 0.4898, 0.3572], ["O", 0.2674, 0.3164, 0.5666], ["O", 0.8144, 0.2462, 0.6458], ["O", 0.5319, 0.7328, 0.702], ["O", 0.2431, 0.0193, 0.6522], ["O", 0.4517, 0.975, 0.8804], ["O", 0.2206, 0.8398, 0.7331], ["O", 0.429, 0.5972, 0.4502], ["Ti", 0.1503, 0.5298, 0.639], ["O", 0.0915, 0.8051, 0.6262], ["Ti", 0.0341, 0.4805, 0.7687], ["O", 0.7801, 0.3538, 0.5501], ["O", 0.6574, 0.0335, 0.3907], ["Ti", 0.5261, 0.6962, 0.6231], ["Ti", 0.5849, 0.272, 0.5548], ["O", 0.6428, 0.4177, 0.6083], ["Ti", 0.3517, 0.0382, 0.8624], ["O", 0.8139, 0.6154, 0.5365], ["Ti", 0.8115, 0.9085, 0.6712], ["O", 0.3779, 0.5443, 0.6308], ["O", 0.4338, 0.511, 0.7604], ["O", 0.186, 0.9204, 0.8566], ["Sc", 0.8418, 0.431, 0.6349], ["O", 0.5667, 0.5721, 0.554], ["O", 0.0195, 0.5484, 0.5834], ["O", 0.1861, 0.4549, 0.4736], ["O", 0.2201, 0.5332, 0.7194], ["O", 0.0006, 0.276, 0.3859], ["Ti", 0.0723, 0.8414, 0.4558], ["O", 0.653, 0.7916, 0.3178], ["Ti", 0.7928, 0.3558, 0.4597], ["Ti", 0.5714, 0.8626, 0.3513], ["O", 0.6859, 0.3379, 0.8508], ["Ti", 0.5556, 0.3918, 0.6919], ["O", 0.0477, 0.9776, 0.4487], ["O", 0.1052, 0.3946, 0.8255], ["O", 0.1206, 0.3693, 0.6278], ["O", 0.2192, 0.8962, 0.4198], ["O", 0.5241, 0.1568, 0.3462], ["O", 0.6235, 0.5681, 0.6779], ["Ti", 0.5785, 0.9908, 0.6208], ["O", 0.9618, 0.9147, 0.6673], ["Ti", 0.6476, 0.1195, 0.327], ["O", 0.1193, 0.0445, 0.7662], ["Ti", 0.5913, 0.8633, 0.7636], ["O", 0.8645, 0.6184, 0.6417], ["Ti", 0.9098, 0.3216, 0.3361], ["O", 0.4052, 0.7469, 0.3572], ["O", 0.7771, 0.2967, 0.381], ["Ti", 0.9222, 0.953, 0.4989], ["Ti", 0.3157, 0.4452, 0.7063], ["O", 0.7373, 0.4201, 0.7111], ["H", 0.2728, 0.988, 0.4177], ["H", 0.6539, 0.7672, 0.2775], ["H", 0.9248, 0.4861, 0.2665], ["H", 0.1045, 0.5779, 0.3446], ["H", 0.1375, 0.3499, 0.8], ["H", 0.6261, 0.5605, 0.8765], ["H", 0.1752, 0.4542, 0.8493], ["H", 0.4435, 0.9037, 0.858]]}, "definitions": "The barrier for holes is the channel's valence edge less the insulator's, and that for electrons is the insulator's conduction edge less the channel's. By our own rule, the glass's valence edge passes over one filled level for every 20 anions, which in oxides usually puts it 0.2 to 0.7 eV under the highest, and with nitrogen can put it further. Its conduction edge passes over up to as many empty levels that are spread over fewer than ten atoms.", "run_times": ["r²SCAN and HSE06 on the channel in our DFT code, 2 runs (3 to 12 atoms): 17 to 235 s each on 16 vCPUs (AMD EPYC, Intel Xeon).", "melt, quench and vibrations of the glass with PET-MAD, 6 runs (106 atoms): 1,578 to 1,669 s each on 4 vCPUs (AMD EPYC).", "r²SCAN relaxation of the glass in our DFT code, 6 runs (106 atoms): 140 to 824 s each on 16 vCPUs (AMD EPYC, Intel Xeon).", "levels of the glass in our DFT code, once with HSE06 and twice with dielectric-dependent PBE0, 6 runs (106 atoms): 296 to 1,146 s each on 16 vCPUs (AMD EPYC, Intel Xeon).", "melt and quench of the film with PET-MAD, 16 runs (142 atoms): 2,357 to 2,629 s each on 4 vCPUs (AMD EPYC).", "relaxation of the sheet on the film with PET-MAD and D3, 16 runs (178 atoms): 310 to 706 s each on 4 vCPUs (AMD EPYC, Intel Xeon).", "r²SCAN+rVV10 relaxation of the stack in our DFT code, 16 runs (178 atoms): 113 to 426 s each on 16 vCPUs (AMD EPYC, Intel Xeon)."]}